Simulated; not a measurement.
{"formula": "Mn2CoAl2B2", "space_group": "Cmmm", "property": "relaxed structure and formation energy", "method": {"name": "r²SCAN", "program": "dft", "known_error": "On magnetic metals in our tests, it missed measured formation enthalpies by 0.08 eV per atom and volumes by 2% on average. Its competing phases and elements may have used any of our builds. Put on one zero, their energies agreed within 0.13 meV per atom in nine of ten, but about one magnetic run in fifty ended in another state."}, "notes": ["A learned potential took the relaxation's first steps, and DFT finished it. No distortion of lower symmetry was looked for, except any that an order of spins or orbitals brings, so the crystal may be unstable against one.", "The hull is built from a list of measured and predicted phases of these elements, in the same method. Most of those were relaxed by a learned potential and then loosely by DFT, which in a few left the potential's cell as it was.", "In our tests the cohesive energies of 22 transition metals missed by 0.4 eV per atom on average, and a compound carries its elements' errors in proportion.", "The states at the Fermi level are averaged over about 0.1 eV.", "Our list of phases has no other structure of this formula, so none was compared.", "r²SCAN puts the magnetic metals Cr, Fe and Co too low in energy beside many of their compounds, so one that has been made can seem unstable, most of all where that element is among its competing phases. In our tests, the formation energies of CoSb, Co₂P, Zr₂Co, HfCo₂, FeGe, FeSi and Cr₃Si lay about 0.1 to 0.2 eV per atom above measured ones, but those of Pt's alloys with Cr or Fe (CrPt₃, FePt, FePt₃ and Fe₃Pt) lay about as far below.", "r²SCAN can give a metal moments that are too large, or that the real one lacks, and can choose the wrong order."], "values": {"formation_energy_eV_per_atom": -0.436, "energy_above_hull_meV_per_atom": 19, "cohesive_energy_eV_per_atom": 4.83, "band_gap_eV": 0.0, "states_at_fermi_level_per_eV_per_atom": 0.37, "unenhanced_sommerfeld_coefficient_mJ_per_K2_per_mol_of_atoms": 0.87, "density_g_per_cm3": 5.72, "volume_Å3_per_atom": 10.13, "magnetic_order": "antiferromagnetic", "kind_of_order_is_decided_in_this_method": true, "net_moment_μB_per_formula_unit": 0.0, "dimensions_of_bonding": 3, "is_polar": false, "nearest_neighbours_Å": {"B–B": 1.77, "Mn–B": 2.16, "Al–B": 2.33, "Co–Al": 2.47}, "neighbours": {"Mn": "6 B (4 at 2.16 and 2 at 2.19 Å), 4 Al at 2.64 Å and 6 Mn (2 at 2.75, 2 at 2.87 and 2 at 2.95 Å)", "Co": "8 Al at 2.47 Å and 4 Co (2 at 2.87 and 2 at 2.95 Å)", "Al": "1 B at 2.33 Å, 4 Co at 2.47 Å, 4 Mn at 2.64 Å and 5 Al (1 at 2.74, 2 at 2.87 and 2 at 2.95 Å)", "B": "2 B at 1.77 Å (113° apart), 6 Mn (4 at 2.16 and 2 at 2.19 Å) and 1 Al at 2.33 Å"}, "shortest_distances_of_other_pairs_Å": {"Mn–Co": 3.03}, "lowest_mixture_of_other_formulas": [{"formula": "MnB", "space_group": "Pnma", "share_of_atoms": 0.571, "formation_energy_eV_per_atom": -0.468, "structure_is_from": "the Materials Project"}, {"formula": "Co2Al5", "space_group": "P6_3/mmc", "share_of_atoms": 0.333, "formation_energy_eV_per_atom": -0.408, "structure_is_from": "the Materials Project"}, {"formula": "CoAl", "space_group": "Pm-3m", "share_of_atoms": 0.095, "formation_energy_eV_per_atom": -0.537, "structure_is_from": "the Materials Project"}], "energy_above_that_mixture_meV_per_atom": 19}, "structure": {"cell": {"a": 2.949, "b": 16.752, "c": 2.871}, "sites": [["Mn", "4i", 0, 0.1806, 0], ["Co", "2a", 0, 0, 0], ["Al", "4j", 0, 0.4182, 0.5], ["B", "4j", 0, 0.2793, 0.5]], "relaxed_in": "r²SCAN", "before_relaxation": {"source": "a calculated one, made by putting other elements into a structure from the Materials Project or the Crystallography Open Database and relaxing it with the learned potential PET-OMat", "space_group": "Cmmm", "cell": {"a": 2.878, "b": 16.723, "c": 2.852}, "sites": [["Mn", "4i", 0, 0.1815, 0], ["Co", "2a", 0, 0, 0], ["Al", "4j", 0, 0.4168, 0.5], ["B", "4j", 0, 0.2798, 0.5]]}}, "notes_on_the_results": {"notes": ["The formation energy is relative to antiferromagnetic δ-Mn (lower in r²SCAN than its usual form), ferromagnetic fcc Co (lower in r²SCAN than its usual form), fcc Al and α-rhombohedral B."]}, "run_times": {"relaxation_and_ground_state": ["The learned potential PET-OMat, first guess at the structure, which DFT may not use (7 atoms): 6 s on 4 vCPUs (AMD EPYC).", "r²SCAN single point, 2 runs (7 atoms, spin-polarised): 9 s (120 k-points) and 49 s (128 k-points) on 4 vCPUs (Intel Xeon 6975P-C).", "r²SCAN relaxation (7 atoms, 640 k-points, spin-polarised, 7 steps): 18 s on 4 vCPUs (Intel Xeon 6975P-C).", "r²SCAN single point, 23 runs: from 6 s (7 atoms, 528 k-points, light settings) to 47 s (14 atoms, 288 k-points, spin-polarised, light settings) on 4 vCPUs, summing to 6.8 min.", "r²SCAN single point, 6 runs (14 atoms, spin-polarised): from 4 s (240 k-points, light settings) to 19 s (720 k-points) on 16 vCPUs, summing to 51 s.", "r²SCAN single point (7 atoms, 1,260 k-points, spin-polarised): 19 s on 4 vCPUs (AMD EPYC 9R45).", "r²SCAN relaxation, 5 runs (spin-polarised): from 38 s (7 atoms, 560 k-points, 12 steps) to 57 s (7 atoms, 640 k-points, 10 steps) on 4 vCPUs (Intel Xeon), summing to 3.8 min.", "r²SCAN relaxation (14 atoms, 324 k-points, spin-polarised, 7 steps): 5 s on one H100 GPU.", "r²SCAN relaxation, 2 runs (14 atoms, spin-polarised): 19 s (294 k-points, 8 steps) and 20 s (320 k-points, 7 steps) on 16 vCPUs (AMD EPYC).", "r²SCAN single point with band energies (14 atoms, 756 k-points, bands at 295 k-points, spin-polarised): 58 s on 4 vCPUs (Intel Xeon Platinum 8488C).", "Together these used 77 vCPU-minutes and 5 s of an H100."]}}